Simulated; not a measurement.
{"material": "amorphous Si₄₀N₃₅H₂₅ at 2.355 g/cm³", "nominal_atomic_percent": {"H": 25.0, "N": 35.0, "Si": 40.0}, "how_its_cells_were_made": "Learned potentials (NEPs) cooled 6 melts of about 120 atoms (starting temperature 3500 to 4000 K) at 7.7 to 33 K/ps, at the stated density. Of several coolings of each, the amorphous one of lowest energy was annealed by the learned potential PET-MAD. The amorphous ones were 1 from NEP89 and 5 from the NEP fitted to PBEsol. VASP, in r²SCAN+rVV10 without spin, then relaxed each glass's atoms at 0 K. Springs hindered gas molecules from forming while it was hot. The density is an input. So fast a quench leaves far more dangling bonds than a real film has, and the composition may really crystallise or unmix.", "cell": "Number 3 of 6. One cell's values scatter about the glass's.", "atoms_in_the_cell": {"H": 30, "N": 42, "Si": 48}, "structure": {"method": "A learned potential's quench, last relaxed in r²SCAN+rVV10 by our DFT code.", "cubic_cell_side_angstrom": 11.151, "positions_angstrom": {"H": [[10.89, 2.52, 1.38], [3.07, 3.67, 10.54], [1.4, 8.42, 1.87], [2.95, 2.94, 1.64], [2.83, 9.7, 1.18], [8.69, 2.69, 0.5], [0.43, 4.58, 2.43], [3.38, 1.6, 6.97], [5.96, 10.66, 7.06], [10.18, 7.9, 1.73], [10.08, 3.56, 5.72], [8.24, 1.86, 2.18], [7.74, 0.44, 0.43], [8.17, 6.87, 10.52], [4.97, 4.02, 9.52], [1.19, 6.62, 10.34], [6.55, 3.28, 0.74], [6.22, 0.29, 1.89], [6.65, 8.8, 9.72], [6.7, 1.95, 6.87], [7.67, 4.34, 8.12], [5.84, 9.59, 0.69], [9.68, 3.55, 3.13], [3.37, 1.85, 9.29], [6.59, 10.73, 9.49], [11.12, 6.83, 4.32], [5.12, 2.91, 7.64], [10.65, 7.84, 10.97], [3.37, 5.05, 3.77], [5.71, 1.42, 9.57]], "N": [[0.86, 2.16, 6.74], [3.4, 6.67, 5.85], [10.74, 0.74, 8.84], [10.39, 8.2, 8.36], [10.31, 0.99, 3.38], [5.59, 6.53, 10.05], [5.36, 5.45, 7.36], [6.88, 4.71, 3.01], [5.21, 8.17, 7.64], [0.9, 6.19, 7.4], [8.17, 9.54, 1.94], [5.08, 2.47, 2.62], [9.23, 7.73, 5.9], [4.6, 4.95, 1.19], [3.88, 0.06, 3.06], [6.07, 7.26, 1.88], [10.3, 9.3, 3.93], [5.65, 9.26, 3.45], [7.95, 5.25, 5.65], [10.37, 0.07, 0.63], [2.03, 8.45, 8.83], [8.74, 9.58, 10.33], [7.74, 7.04, 8.01], [1.43, 10.86, 4.56], [4.07, 10.51, 8.83], [6.19, 7.18, 5.13], [4.08, 0.68, 0.36], [8.37, 7.14, 3.39], [3.33, 7.26, 0.33], [3.01, 4.08, 6.64], [1.75, 10.97, 10.34], [5.45, 3.62, 5.14], [0.94, 8.58, 6.07], [5.62, 0.82, 4.82], [1.61, 0.76, 1.97], [7.9, 2.52, 4.64], [10.37, 11.13, 6.09], [3.18, 5.95, 8.77], [8.28, 9.86, 7.63], [1.7, 10.71, 7.43], [2.95, 2.11, 4.55], [3.84, 9.9, 5.78]], "Si": [[0.79, 7.91, 7.68], [10.77, 8.06, 5.07], [7.1, 4.07, 4.66], [10.82, 10.88, 4.45], [4.92, 6.54, 0.53], [8.89, 8.26, 7.5], [0.03, 10.92, 10.22], [1.0, 5.19, 1.19], [5.05, 6.92, 6.45], [2.14, 7.14, 1.77], [8.75, 10.54, 0.61], [10.73, 5.21, 8.12], [0.37, 0.61, 7.3], [11.08, 1.12, 1.81], [7.94, 6.88, 5.06], [4.71, 2.26, 4.29], [9.04, 2.24, 3.37], [3.04, 4.13, 0.8], [3.32, 6.52, 4.03], [2.39, 10.15, 8.92], [4.79, 5.39, 9.01], [8.75, 0.1, 6.67], [2.5, 7.1, 9.88], [9.31, 8.5, 2.75], [2.45, 2.48, 6.22], [4.8, 10.52, 4.36], [7.1, 1.28, 5.6], [4.88, 0.9, 1.88], [8.51, 5.63, 0.09], [5.8, 3.85, 1.88], [2.06, 9.95, 5.9], [10.59, 3.17, 7.06], [9.19, 1.59, 8.51], [2.55, 11.06, 0.73], [4.36, 0.87, 9.77], [4.78, 3.97, 6.68], [2.38, 0.75, 3.55], [7.57, 6.11, 2.21], [8.34, 5.46, 7.42], [5.37, 7.56, 3.66], [8.77, 3.39, 10.34], [10.31, 8.87, 9.96], [4.79, 9.84, 7.36], [6.48, 9.11, 1.93], [10.61, 4.85, 10.54], [6.34, 7.65, 8.9], [8.03, 10.69, 9.17], [2.54, 5.68, 7.12]]}}, "density": {"method": "It's an input.", "g_per_cm3": 2.35}, "pressure": {"method": "The static pressure at that density, in r²SCAN+rVV10 by our DFT code.", "known_error": "It was within 1.5 GPa of VASP's in 19 films. It depends on the quench, and isn't a prediction of a deposited film's stress.", "gpa": -3.0}, "thermal_conductivity": {"method": "Calculated by the harmonic theory of Allen and Feldman, in r²SCAN+rVV10 without spin, by our plane-wave PAW DFT code. That relaxed the cell's atoms again at its volume, to 0.003 eV/Å, and found its force constants by perturbation theory, at 500 eV and the k-point (¼, ¼, ¼). They were interpolated to 4×4×4 wavevectors, with the long-ranged forces of the Born charges. A mode's diffusivity sums its couplings to the others by the heat flux, and we gave that sum's delta function a Gaussian's standard deviation of 1.7 meV, which is four spacings of the lower half of the modes. The modes have Bose–Einstein statistics, and the structure is frozen at every temperature. Anharmonicity, the long free paths of sound waves, any electrons' heat and a film's interfaces are left out.", "known_error": "It failed its check, and can read far too low. For 17 films of silicon nitride, silicon and carbon at room temperature, it gave a median 0.7 of the measured value, and 0.4 to 1.0 for eight in ten. It told them apart no better than one constant does. Hydrogenated silicon came out at a third of the measured value, and a bulk diamond-like carbon at under a tenth. Three carbon films read 0.8 to 1.5 at room temperature, and 0.4 to 0.9 at 100 K.", "cautions": ["Some of these results are doubtful; see the notes after them."], "at_300_k_w_per_m_k": 0.904, "along_x_y_and_z_at_300_k_w_per_m_k": [0.89, 0.771, 1.05], "by_temperature_w_per_m_k": {"100 K": 0.373, "150 K": 0.567, "200 K": 0.711, "250 K": 0.821, "300 K": 0.904, "400 K": 1.02, "500 K": 1.09, "600 K": 1.13}, "notes_on_the_results": {"cautions": ["In this cell, halving or doubling the Gaussian changes the value at 100 K by 13%."]}}, "dielectric_response": {"method": "Perturbation theory in r²SCAN+rVV10 by our DFT code, on a shifted 2×2×2 mesh, with the ions' part from the harmonic modes at Γ. One soft mode can dominate that part in a cell.", "known_error": "These weren't checked against measurements, and defect levels in a quenched cell's gap can inflate them. In 16 cells the electronic constant was a median 7% above that of a method in VASP, and the static one 11%.", "electronic_dielectric_constant": 4.85, "static_dielectric_constant": 8.08, "mean_born_charges_e": {"H": -0.46, "N": -2.6, "Si": 2.56}}, "run_times": ["r²SCAN+rVV10 relaxation, perturbation theory with a field and Allen–Feldman sums in our DFT code (120 atoms): 942 s on 16 vCPUs (AMD EPYC)."]}